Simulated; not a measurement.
{"fragment": "CH3CCH", "formula": "C3H4", "face": "C54-TiSi₂(131)", "about": "Part of a network of reactions for the thermal atomic layer deposition of TiSi2 on itself. The slab was cut from the crystal at rev-vdW-DF2's lattice (a = 4.805, b = 8.267, c = 8.541 Å), and is 7.5 Å thick, with its lowest 50% of atoms held and Si and Ti outermost. In rev-vdW-DF2 its surface energy is 10% above that of the lowest face that was tried, (111), at chemical potentials midway between those of the film's equilibria with its two neighbouring solids. In rev-vdW-DF2's tests of this slab with Cl, CO and an adatom, a finer k-mesh than the energies' moved an energy of adsorption by up to 0.01 eV (0.8%), a wider cell (where the site was the same) by 0.008 eV (0.5%), and more held layers by 0.01 eV (0.7%), where the percentages are of those energies' mean size. By rev-vdW-DF2's static energies this ending would take up more Si even at the film's Si-poor limit, so a lone fragment here binds to a face that would probably be partly covered. The film is taken to be this form of the crystal, though it may grow in another, or be amorphous.", "method": "Plane-wave PAW DFT. rev-vdW-DF2 made the structures and vibrations, from starts that learned potentials proposed, and r²SCAN+rVV10, optB88-vdW and RPBE are single points on those structures. optB88-vdW is close kin to rev-vdW-DF2, so their agreement shows little, and RPBE has no dispersion, so it binds large fragments too weakly. A star marks what is adsorbed. Each fragment is alone in its cell on a clean face, where a film that grows is crowded and rough. Energies are electronic, with no zero-point energy unless they say so. The slab is Ti24Si48, with its lowest 36 atoms held, in a cell of 1.11 nm² by 25 Å, with a dipole correction. Its k-mesh is 2×2 shifted for structures and 3×3 shifted for energies, which are extrapolated from a Gaussian smearing of 0.2 eV. Each energy had a search for lower electronic states. rev-vdW-DF2's also tested for a magnet, and the other methods have spin only where it found one. Free molecules and solids were relaxed in rev-vdW-DF2 too, in cells and meshes of their own, and each method has one cutoff for them and the slab. Atoms count as bonded within 1.22 times the sum of their covalent radii plus 0.1 Å, and hollows of different stacking aren't told apart. Wavenumbers are with the slab held still, so by the reduced mass the stretch of a bond to one of its atoms is too low, by up to about half where that atom is much the lighter.", "search": "The learned potential PET-MAD relaxed 112 starts, which were made by docking it at random sites. It then tried 64 changes to the lowest. Another learned potential relaxed 144 more starts. DFT relaxed 5 of the proposed structures.", "known_errors": ["Against 9 binding energies of H, O and small molecules on Ru, Rh and Ir, derived from measurements, the mean absolute error was 0.33 eV (29% of the mean size) in rev-vdW-DF2, 0.49 (43%) in r²SCAN+rVV10, 0.33 (29%) in optB88-vdW and 0.29 (25%) in RPBE. In rev-vdW-DF2, all of them were too strong. RPBE's error is mostly that of NH₃ and two alkanes, which it binds too weakly or not at all. In rev-vdW-DF2, 7 differences between them of over 0.2 eV (0.61 on average) were 25% off, and 100% had the right sign. So rev-vdW-DF2 missed our pass mark (0.2 eV and 25%, with differences under 50% off and 85% right in sign). Trends between faces are barely tested. No measured case had a halogen, a precursor or a large ligand, or was on Mo or a compound.", "A random 75 early fragments were searched again, about three times as hard and from another seed. In rev-vdW-DF2 that found a state over 0.1 eV lower (3% of a mean formation energy) in 6 of them, by at most 0.8 eV. The larger ones among them had had about 50 to 65 starts on PET-MAD, where later ones have 112."], "adsorption_energy_eV": {"reaction": "CH3CCH(g) → CH3CCH*", "rev-vdW-DF2": -2.79, "r²SCAN+rVV10": -2.98, "optB88-vdW": -2.75, "RPBE": -1.95, "range": "1.03 eV, 39% of their mean size (0.23 eV without RPBE)", "signs": "agree"}, "formation_energy_eV": {"reaction": "3 CH4(g) → CH3CCH* + 4 H2(g)", "rev-vdW-DF2": 2.05, "r²SCAN+rVV10": 2.33, "optB88-vdW": 2.02, "RPBE": 3.01, "range": "0.99 eV, 42% of their mean size (0.31 eV without RPBE)", "signs": "agree"}, "desorption": {"about": "Whole, by detailed balance with an ideal gas, assuming that every collision sticks with no barrier, on 15 sites a nm². It may react sooner. The adsorbate's atoms vibrate harmonically on a rigid slab, with imaginary modes and those under 50 cm⁻¹ raised to that, which understates the entropy of what is loosely bound.", "°C": [200, 300, 400], "rev-vdW-DF2_zero_point_change_on_adsorbing_eV": 0.08, "free_energy_of_adsorption_at_10_Pa_eV": {"rev-vdW-DF2": [-1.43, -1.15, -0.88], "r²SCAN+rVV10": [-1.62, -1.35, -1.07], "optB88-vdW": [-1.39, -1.12, -0.85], "RPBE": [-0.6, -0.32, -0.05]}, "log10_rate_constant_per_s": {"rev-vdW-DF2": [-11.1, -6.1, -2.6], "r²SCAN+rVV10": [-13.2, -7.8, -4.0], "optB88-vdW": [-10.7, -5.8, -2.3], "RPBE": [-2.2, 1.2, 3.7], "range": [11.0, 9.0, 7.7], "range_without_RPBE": [2.5, 2.0, 1.7]}}, "in_rev-vdW-DF2": {"bonded": "C to 1 Si and 1 Ti (×2)", "bonds_to_the_slab_Å": {"C1–Si(s)": [1.87], "C1–Ti(s)": [2.41], "C3–Si(s)": [1.89], "C3–Ti(s)": [2.44]}, "own_bonds_Å": {"C1–H2": 1.1, "C1–C3": 1.38, "C3–C4": 1.51, "C4–H5": 1.1, "C4–H6": 1.1, "C4–H7": 1.1}, "bader_charge_e": -1.57, "bader_charges_e": {"C1": -0.84, "H2": 0.03, "C3": -0.78, "C4": 0.02, "H5": 0.01, "H6": 0.0, "H7": -0.01}, "work_function_eV": {"clean": 4.38, "with_it": 4.11}, "d_band_centre_of_the_bonded_atoms_when_clean_eV": 1.23, "largest_move_of_a_slab_atom_Å": 0.27, "wavenumbers_cm-1": "109 170 195 262 325 396 436 662 790 949 985 1029 1175 1337 1390 1423 1432 2907 2965 2971 2975", "poses_and_their_eV_above_it_on_the_structures_mesh": [["C to 1 Si and 1 Ti (×2)", 0.0], ["C to 1 Si and 1 Ti (×2)", 0.05], ["C to 1 Si and 1 Ti; C to 2 Si and 1 Ti; C to 1 Ti; H to 1 Ti", 0.11], ["C to 2 Si and 1 Ti; C to 1 Si and 1 Ti; C to 1 Ti; H to 1 Ti", 0.14]], "structure_Å": "C1 0.00 0.00 1.40; H2 0.75 0.20 2.19; C3 -1.26 0.56 1.49; C4 -1.69 1.40 2.67; H5 -2.07 0.76 3.48; H6 -0.84 1.98 3.07; H7 -2.49 2.11 2.41; Ti(s) -0.21 1.39 -0.56; Si(s) 0.45 -1.17 0.02; Si(s) -2.44 0.15 0.08"}, "run_times": ["a search for a fragment's poses with the learned potential PET-MAD (79 atoms): 663 s on 16 vCPUs (Intel Xeon).", "relaxations with a learned potential, and not DFT (79 atoms): 25 s on one shared H100.", "rev-vdW-DF2 relaxation of a slab, 6 runs (72 to 79 atoms): 31 to 122 s each on 16 vCPUs (AMD EPYC, Intel Xeon).", "rev-vdW-DF2 single point on a slab, with a search for lower electronic states, 3 runs (72 to 79 atoms): 14 to 396 s each on 16 vCPUs (AMD EPYC, Intel Xeon).", "r²SCAN+rVV10 single point on a slab, with a search for lower electronic states, 2 runs (72 to 79 atoms): 104 to 211 s each on 16 vCPUs (AMD EPYC, Intel Xeon).", "optB88-vdW single point on a slab, with a search for lower electronic states, 2 runs (72 to 79 atoms): 31 to 38 s each on 16 vCPUs (AMD EPYC).", "RPBE single point on a slab, with a search for lower electronic states, 2 runs (72 to 79 atoms): 40 to 67 s each on 16 vCPUs (Intel Xeon).", "rev-vdW-DF2 force constants of an adsorbate by finite differences in the DFT code, 2 runs (79 atoms): 254 to 408 s each on 16 vCPUs (AMD EPYC, Intel Xeon)."]}